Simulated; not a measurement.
{"formula": "Sr3PdAg3", "space_group": "C2/m", "property": "relaxed structure and formation energy", "method": {"name": "r²SCAN", "program": "dft", "known_error": "On alloys and other crystals with few anions or none in our tests, it missed measured formation enthalpies by 0.05 eV per atom and volumes by 1.5% on average. Its competing phases and elements may have used any of our builds. Put on one zero, their energies agreed within 0.13 meV per atom in nine of ten, but about one magnetic run in fifty ended in another state."}, "notes": ["A learned potential took the relaxation's first steps, and DFT finished it. No distortion of lower symmetry was looked for, except any that an order of spins or orbitals brings, so the crystal may be unstable against one.", "The hull is built from a list of measured and predicted phases of these elements, in the same method. Most of those were relaxed by a learned potential and then loosely by DFT, which in a few left the potential's cell as it was.", "In our tests the cohesive energies of 22 transition metals missed by 0.4 eV per atom on average, and a compound carries its elements' errors in proportion.", "The states at the Fermi level are averaged over about 0.1 eV.", "A label such as Sr1 counts that element's sites, in the structure's order.", "The formation energy is relative to fcc Sr (ferromagnetic in r²SCAN, unlike the real metal; the moments lower that metal by about 8 meV per Sr atom), fcc Pd (ferromagnetic in r²SCAN, unlike the real metal; the moments lower that metal by about 10 meV per Pd atom) and fcc Ag.", "Our list of phases has no other structure of this formula, so none was compared."], "structure": {"cell": {"a": 11.641, "b": 4.464, "c": 16.574, "beta": 110.67}, "sites": [["Sr", "4i", 0.0763, 0, 0.4039], ["Sr", "4i", 0.1013, 0, 0.9222], ["Sr", "4i", 0.2607, 0, 0.2366], ["Pd", "4i", 0.243, 0, 0.6285], ["Ag", "4i", 0.3822, 0, 0.4439], ["Ag", "4i", 0.3925, 0, 0.9225], ["Ag", "4i", 0.4538, 0, 0.769]], "relaxed_in": "r²SCAN", "before_relaxation": {"source": "a calculated one from the Alexandria database", "space_group": "C2/m", "cell": {"a": 11.497, "b": 4.55, "c": 16.336, "beta": 108.58}, "sites": [["Sr", "4i", 0.048, 0, 0.3946], ["Sr", "4i", 0.1036, 0, 0.9206], ["Sr", "4i", 0.2525, 0, 0.2433], ["Pd", "4i", 0.2588, 0, 0.6183], ["Ag", "4i", 0.3673, 0, 0.4591], ["Ag", "4i", 0.393, 0, 0.9221], ["Ag", "4i", 0.4624, 0, 0.7672]]}}, "values": {"formation_energy_eV_per_atom": -0.356, "energy_above_hull_meV_per_atom": 32, "cohesive_energy_eV_per_atom": 2.94, "band_gap_eV": 0.0, "states_at_fermi_level_per_eV_per_atom": 0.42, "unenhanced_sommerfeld_coefficient_mJ_per_K2_per_mol_of_atoms": 0.98, "density_g_per_cm3": 5.71, "volume_Å3_per_atom": 28.78, "magnetic_order": "none", "dimensions_of_bonding": 3, "is_polar": false, "nearest_neighbours_Å": {"Pd–Ag": 2.7, "Ag–Ag": 2.72, "Sr–Pd": 3.17, "Sr–Ag": 3.22}, "neighbours": {"Sr1": "4 Pd (2 at 3.24, 1 at 3.54 and 1 at 3.56 Å) and 7 Ag at 3.27 to 3.55 Å", "Sr2": "7 Ag (2 at 3.30, 2 at 3.36 and 3 at 3.39 Å) and 6 Sr at 4.06 to 4.18 Å", "Sr3": "2 Pd at 3.17 Å, 6 Ag at 3.22 to 3.43 Å and 4 Sr (1 at 4.06, 1 at 4.10 and 2 at 4.18 Å)", "Pd": "3 Ag (2 at 2.70 and 1 at 2.72 Å) and 6 Sr at 3.17 to 3.56 Å", "Ag1": "2 Pd at 2.70 Å, 1 Ag at 2.72 Å and 6 Sr at 3.22 to 3.40 Å", "Ag2": "2 Ag at 2.88 and 2.89 Å (112° apart) and 7 Sr (2 at 3.30, 3 at 3.39 and 2 at 3.43 Å)", "Ag3": "1 Pd at 2.72 Å, 1 Ag at 2.88 Å (Pd–Ag–Ag 109°) and 7 Sr (2 at 3.33, 3 at 3.36 and 2 at 3.55 Å)"}, "lowest_mixture_of_other_formulas": [{"formula": "Sr2PdAg", "space_group": "P2_1/m", "share_of_atoms": 0.571, "formation_energy_eV_per_atom": -0.463, "structure_is_from": "OQMD"}, {"formula": "SrAg2", "space_group": "Imma", "share_of_atoms": 0.429, "formation_energy_eV_per_atom": -0.287, "structure_is_from": "the Materials Project"}], "energy_above_that_mixture_meV_per_atom": 32}, "notes_on_the_results": {"notes": ["No lower state came from starting with parallel spins."]}, "run_times": {"relaxation_and_ground_state": ["The learned potential PET-MAD, first guess at the structure, which DFT may not use (14 atoms): 16 s on 4 vCPUs (AMD EPYC).", "r²SCAN single point (14 atoms, 25 k-points, spin-polarised): 25 s on 4 vCPUs (AMD EPYC).", "r²SCAN single point, 4 runs (14 atoms): from 7 s (108 k-points, light settings) to 22 s (108 k-points, spin-polarised, light settings) on 16 vCPUs, summing to 68 s.", "r²SCAN relaxation (14 atoms, 120 k-points, 8 steps): 35 s on 16 vCPUs (AMD EPYC).", "r²SCAN single point with band energies (14 atoms, 120 k-points, bands at 183 k-points): 34 s on 16 vCPUs (Intel Xeon).", "Together these used 39 vCPU-minutes."]}}